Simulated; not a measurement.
{"formula": "RbTl(SO4)2", "space_group": "R32", "property": "shifts of the vibrations at Γ with pressure", "method": {"name": "harmonic modes at Γ, from force constants by perturbation theory in r²SCAN, in cells with 2% less and more volume, with the shape and atoms relaxed", "program": "The DFT code, with our own scripts for the modes and their slopes", "known_error": "In our tests on 14 insulators without moments, half of 62 measured slopes, all under 10 cm⁻¹ per GPa, were met within 0.4, and nine in ten within 1.1."}, "notes": ["A Grüneisen parameter is −d ln ν/d ln V, and a slope is that times the frequency over the bulk modulus, both at zero pressure and 0 K.", "A line whose frequency is imaginary or zero is given no shift.", "In our tests, two codes' Grüneisen parameters differed by up to 0.15 for lines above 170 cm⁻¹, and mostly by up to 0.4 for those from 90 to 150, and none under 90 was compared. For a line near 90 cm⁻¹ that pressure softens fast, they were −5.9 and −4.4.", "Polar modes are taken at their transverse frequencies.", "A negative frequency is an imaginary one.", "The vibrations are calculated without spin–orbit coupling, which can shift them with such heavy atoms.", "The remaining notes are on the crystal's structure and ground state.", "A real form can lie above another if it is made at high pressure or temperature. DFT can also misrank two forms, as r²SCAN puts rutile above anatase, and hcp Co above bcc.", "The gap in r²SCAN is typically 20 to 30% too narrow, by our tests."], "caution": "Some of these results are doubtful; see the notes after them.", "structure": {"cell": {"a": 4.903, "c": 25.857}, "sites": [["Rb", "3a", 0, 0, 0], ["Tl", "3b", 0, 0, 0.5], ["S", "6c", 0, 0, 0.2415], ["O", "6c", 0, 0, 0.2976], ["O", "18f", 0.0052, 0.7159, 0.2219]], "relaxed_in": "r²SCAN", "starting_structure": "a calculated one from the Materials Project"}, "values": {"highest_mode_slope_cm-1_per_GPa": 11.3, "highest_mode_gruneisen_parameter": 0.21, "least_gruneisen_parameter_of_modes_from_50_cm-1": 0.03, "modes": [{"frequency_cm-1": -57, "symmetry": "E", "allowed_in": "Raman and infrared", "gruneisen_parameter": null, "slope_cm-1_per_GPa": null, "kinetic_energy_and_motion": "O 79%"}, {"frequency_cm-1": 69, "symmetry": "A2", "allowed_in": "infrared", "gruneisen_parameter": 3.7, "slope_cm-1_per_GPa": 10.9, "kinetic_energy_and_motion": "Rb 81%"}, {"frequency_cm-1": 80, "symmetry": "E", "allowed_in": "Raman and infrared", "gruneisen_parameter": 3.0, "slope_cm-1_per_GPa": 10.0, "kinetic_energy_and_motion": "Rb 66%, O 17%"}, {"frequency_cm-1": 107, "symmetry": "E", "allowed_in": "Raman and infrared", "gruneisen_parameter": 1.0, "slope_cm-1_per_GPa": 4.6, "kinetic_energy_and_motion": "O 67%, Tl 25%"}, {"frequency_cm-1": 132, "symmetry": "E", "allowed_in": "Raman and infrared", "gruneisen_parameter": 2.4, "slope_cm-1_per_GPa": 13.2, "kinetic_energy_and_motion": "O 77%"}, {"frequency_cm-1": 132, "symmetry": "A2", "allowed_in": "infrared", "gruneisen_parameter": 0.3, "slope_cm-1_per_GPa": 1.5, "kinetic_energy_and_motion": "O 63%, Tl 30%"}, {"frequency_cm-1": 169, "symmetry": "A1", "allowed_in": "Raman", "gruneisen_parameter": 0.5, "slope_cm-1_per_GPa": 3.7, "kinetic_energy_and_motion": "O 76%, S 24%; shifts SO₄ groups"}, {"frequency_cm-1": 189, "symmetry": "E", "allowed_in": "Raman and infrared", "gruneisen_parameter": 1.21, "slope_cm-1_per_GPa": 9.7, "kinetic_energy_and_motion": "O 74%, Tl 16%"}, {"frequency_cm-1": 281, "symmetry": "A1", "allowed_in": "Raman", "gruneisen_parameter": 0.75, "slope_cm-1_per_GPa": 8.9, "kinetic_energy_and_motion": "O 88%; turns SO₄ groups"}, {"frequency_cm-1": 295, "symmetry": "A2", "allowed_in": "infrared", "gruneisen_parameter": 0.57, "slope_cm-1_per_GPa": 7.1, "kinetic_energy_and_motion": "O 69%, Tl 22%; turns SO₄ groups"}, {"frequency_cm-1": 429, "symmetry": "E", "allowed_in": "Raman and infrared", "gruneisen_parameter": 0.18, "slope_cm-1_per_GPa": 3.3, "kinetic_energy_and_motion": "O 98%; bends SO₄ groups"}, {"frequency_cm-1": 436, "symmetry": "E", "allowed_in": "Raman and infrared", "gruneisen_parameter": 0.19, "slope_cm-1_per_GPa": 3.6, "kinetic_energy_and_motion": "O 98%; bends SO₄ groups"}, {"frequency_cm-1": 560, "symmetry": "A2", "allowed_in": "infrared", "gruneisen_parameter": 0.06, "slope_cm-1_per_GPa": 1.4, "kinetic_energy_and_motion": "O 77%, S 23%; bends SO₄ groups"}, {"frequency_cm-1": 568, "symmetry": "A1", "allowed_in": "Raman", "gruneisen_parameter": 0.1, "slope_cm-1_per_GPa": 2.4, "kinetic_energy_and_motion": "O 81%, S 19%; bends SO₄ groups"}, {"frequency_cm-1": 618, "symmetry": "E", "allowed_in": "Raman and infrared", "gruneisen_parameter": 0.09, "slope_cm-1_per_GPa": 2.3, "kinetic_energy_and_motion": "O 75%, S 25%; bends SO₄ groups"}, {"frequency_cm-1": 621, "symmetry": "E", "allowed_in": "Raman and infrared", "gruneisen_parameter": 0.11, "slope_cm-1_per_GPa": 2.8, "kinetic_energy_and_motion": "O 72%, S 27%; bends SO₄ groups"}, {"frequency_cm-1": 962, "symmetry": "E", "allowed_in": "Raman and infrared", "gruneisen_parameter": 0.06, "slope_cm-1_per_GPa": 2.4, "kinetic_energy_and_motion": "O 58%, S 42%; stretches S–O antisymmetrically"}, {"frequency_cm-1": 980, "symmetry": "A2", "allowed_in": "infrared", "gruneisen_parameter": 0.03, "slope_cm-1_per_GPa": 1.1, "kinetic_energy_and_motion": "O 97%; stretches S–O symmetrically"}, {"frequency_cm-1": 990, "symmetry": "A1", "allowed_in": "Raman", "gruneisen_parameter": 0.06, "slope_cm-1_per_GPa": 2.5, "kinetic_energy_and_motion": "O 99%; stretches S–O symmetrically"}, {"frequency_cm-1": 1020, "symmetry": "E", "allowed_in": "Raman and infrared", "gruneisen_parameter": 0.05, "slope_cm-1_per_GPa": 2.3, "kinetic_energy_and_motion": "O 60%, S 40%; stretches S–O antisymmetrically"}, {"frequency_cm-1": 1196, "symmetry": "A2", "allowed_in": "infrared", "gruneisen_parameter": 0.21, "slope_cm-1_per_GPa": 10.7, "kinetic_energy_and_motion": "O 58%, S 42%; stretches S–O antisymmetrically"}, {"frequency_cm-1": 1262, "symmetry": "A1", "allowed_in": "Raman", "gruneisen_parameter": 0.21, "slope_cm-1_per_GPa": 11.3, "kinetic_energy_and_motion": "O 56%, S 44%; stretches S–O antisymmetrically"}], "bulk_modulus_GPa": 24, "percent_change_of_axes_for_1_percent_of_volume": {"a": 0.14, "c": 0.72}}, "ground_state": {"method": "r²SCAN", "program": "dft", "energy_above_hull_meV_per_atom": 13, "magnetic_order": "none"}, "notes_on_the_results": {"notes": ["The lowest frequency is too near zero to tell whether the crystal would distort, since for such a vibration a real one under 60 cm⁻¹ can't be told from an imaginary one.", "Its harmonic spectrum, by frozen waves, has a mode of 57i cm⁻¹ at Γ, so the crystal may distort at 0 K, and all of this is for the undistorted structure.", "The remaining notes are on the crystal's structure and ground state.", "The crystal lies 13 meV per atom above another structure of this formula, one from OQMD in space group C2."]}, "run_times": {"this_property": ["r²SCAN relaxation in a fixed cell, 5 runs (12 atoms, 256 k-points): from 8 s (2 steps) to 17 s (5 steps) on 16 vCPUs (AMD EPYC), summing to 64 s.", "r²SCAN DFPT Γ-point phonons with their ground state, 3 runs (12 atoms, 108 k-points): 27 to 45 s each on 16 vCPUs (Intel Xeon), summing to 1.7 min.", "Together these used 44 vCPU-minutes."]}}